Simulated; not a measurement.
{"formula": "In3(BF4)F2", "space_group": "Cmcm", "property": "orbital make-up of the electronic states", "method": {"name": "r²SCAN+rVV10, with Löwdin's projections of the states", "program": "our DFT code", "known_error": "In our tests on 61 crystals, our DFT code and VASP agreed within 0.05 eV on a centre and 1 point on a share nine times in ten, but another choice of orbitals often changes a share by 10 to 60% of itself, and typically moves a centre by 0.1 eV, or by 0.3 for an early metal's d and 0.7 for a metal's p."}, "notes": ["Our DFT code projects the states on free atoms' orbitals, made orthogonal by Löwdin's method, and our own script averages over energy, so counts and shares are approximate.", "A shell's centre is the mean energy of the middle 80% of its filled states, over all its element's atoms, and its marks are the means around their 10% and 90% points. Its count includes its share of the bonds, so a formally empty shell has one too.", "What a shell has below the lowest energy that is counted, as in the 2s bands of N, O and F, is left out, so its count can be short.", "Energies are from the valence-band top, and states are counted down to −12 eV, or −17 for In 5s. A shell may have gaps between its marks, so its centre is a mean and needn't be a level. Weight in a distant band can pull a mark far out, and the centre too.", "The shares of the highest filled and the lowest empty state are means over any states that are degenerate with them. Those within 0.3 eV can differ, since a flatter band nearby can outweigh that state.", "The rest of the states lies in shells that aren't named, such as most elements' outer s, or in no orbital, as between the atoms.", "These states are calculated without spin–orbit coupling, which would split In 5p.", "The remaining notes are on the crystal's structure and ground state.", "The gap of a halide in r²SCAN+rVV10 is typically 25 to 35% too narrow, by our tests."], "structure": {"cell": {"a": 8.634, "b": 15.409, "c": 5.598}, "sites": [["In", "4c", 0, 0.0933, 0.25], ["In", "8g", 0.2529, 0.8801, 0.25], ["B", "4c", 0, 0.6374, 0.25], ["F", "8e", 0.1577, 0, 0], ["F", "8f", 0, 0.4159, 0.5444], ["F", "8g", 0.1334, 0.688, 0.25]], "relaxed_in": "r²SCAN+rVV10", "starting_structure": "a calculated one from the Alexandria database"}, "values": {"filled_shells": {"In 5s": {"electrons_per_atom": 1.7, "centre_eV": -2.21, "lower_mark_eV": -6.3, "upper_mark_eV": -0.4}, "In 5p": {"electrons_per_atom": 0.6, "centre_eV": -3.54, "lower_mark_eV": -6.4, "upper_mark_eV": -0.7}, "B 2p": {"electrons_per_atom": 0.8, "centre_eV": -8.07, "lower_mark_eV": -8.2, "upper_mark_eV": -7.2}, "F 2p": {"electrons_per_atom": 5.5, "centre_eV": -5.53, "lower_mark_eV": -8.3, "upper_mark_eV": -4.0}}, "shares_within_0.3_eV_of_the_valence_band_top_percent": {"In 5s": 75, "In 5p": 12, "F 2p": 11, "the rest": 1}, "shares_within_0.3_eV_of_the_conduction_band_bottom_percent": {"In 5p": 81, "F 2p": 7, "In 5s": 6, "the rest": 6}, "shares_of_the_highest_filled_state_percent": {"In 5s": 78, "F 2p": 11, "In 5p": 11}, "shares_of_the_lowest_empty_state_percent": {"In 5p": 82, "In 5s": 6, "F 2p": 5, "the rest": 7}}, "ground_state": {"method": "r²SCAN+rVV10", "program": "our DFT code", "energy_above_hull_meV_per_atom": 74, "magnetic_order": "none"}, "run_times": {"this_property": ["Our DFT code, r²SCAN+rVV10 single point with density of states (20 atoms, 80 k-points, 640-point k-mesh for the density of states): 40 s on 16 vCPUs (AMD EPYC)."]}}